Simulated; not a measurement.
{"formula": "MnPd6As", "space_group": "P4/mmm", "property": "relaxed structure and formation energy", "method": {"name": "r²SCAN", "program": "dft", "known_error": "On magnetic metals in our tests, it missed measured formation enthalpies by 0.08 eV per atom and volumes by 2% on average. Its competing phases and elements may have used any of our builds. Put on one zero, their energies agreed within 0.13 meV per atom in nine of ten, but about one magnetic run in fifty ended in another state."}, "notes": ["A learned potential took the relaxation's first steps, and DFT finished it. No distortion of lower symmetry was looked for, except any that an order of spins or orbitals brings, so the crystal may be unstable against one.", "The hull is built from a list of measured and predicted phases of these elements, in the same method. Most of those were relaxed by a learned potential and then loosely by DFT, which in a few left the potential's cell as it was.", "In our tests the cohesive energies of 22 transition metals missed by 0.4 eV per atom on average, and a compound carries its elements' errors in proportion.", "The states at the Fermi level are averaged over about 0.1 eV.", "A label such as Pd1 counts that element's sites, in the structure's order.", "Our list of phases has no other structure of this formula, so none was compared.", "r²SCAN can give a metal moments that are too large, or that the real one lacks, and can choose the wrong order."], "values": {"formation_energy_eV_per_atom": -0.288, "energy_above_hull_meV_per_atom": 105, "cohesive_energy_eV_per_atom": 4.13, "band_gap_eV": 0.0, "states_at_fermi_level_per_eV_per_atom": 0.59, "unenhanced_sommerfeld_coefficient_mJ_per_K2_per_mol_of_atoms": 1.38, "density_g_per_cm3": 10.66, "volume_Å3_per_atom": 14.97, "magnetic_order": "ferromagnetic", "kind_of_order_is_decided_in_this_method": true, "net_moment_μB_per_formula_unit": 5.09, "dimensions_of_bonding": 3, "is_polar": false, "nearest_neighbours_Å": {"Mn–Pd": 2.76, "Pd–As": 2.76, "Pd–Pd": 2.76}, "neighbours": {"Mn": "12 Pd (4 at 2.76 and 8 at 2.77 Å) [cuboctahedron]", "Pd1": "4 Mn at 2.76 Å and 8 Pd at 2.77 Å [cuboctahedron]", "Pd2": "4 As at 2.76 Å and 8 Pd at 2.77 Å", "Pd3": "8 Pd (4 at 2.76 and 4 at 2.77 Å), 2 As at 2.77 Å and 2 Mn at 2.77 Å", "As": "12 Pd (4 at 2.76 and 8 at 2.77 Å) [AsPd₁₂ cuboctahedron]"}, "shortest_distances_of_other_pairs_Å": {"Mn–Mn": 3.9}, "lowest_mixture_of_other_formulas": [{"formula": "MnPd5As", "space_group": "P4/mmm", "share_of_atoms": 0.7, "formation_energy_eV_per_atom": -0.448, "structure_is_from": "OQMD"}, {"formula": "Pd5As", "space_group": "C2/m", "share_of_atoms": 0.15, "formation_energy_eV_per_atom": -0.273, "structure_is_from": "the Materials Project"}, {"formula": "MnPd5", "space_group": "Cmmm", "share_of_atoms": 0.15, "formation_energy_eV_per_atom": -0.261, "structure_is_by_analogy": true}], "energy_above_that_mixture_meV_per_atom": 105}, "structure": {"cell": {"a": 3.9, "c": 7.873}, "sites": [["Mn", "1a", 0, 0, 0], ["Pd", "1c", 0.5, 0.5, 0], ["Pd", "1d", 0.5, 0.5, 0.5], ["Pd", "4i", 0, 0.5, 0.2507], ["As", "1b", 0, 0, 0.5]], "relaxed_in": "r²SCAN", "before_relaxation": {"source": "a calculated one from the Alexandria database", "space_group": "P4/mmm", "cell": {"a": 3.935, "c": 7.91}, "sites": [["Mn", "1a", 0, 0, 0], ["Pd", "1c", 0.5, 0.5, 0], ["Pd", "1d", 0.5, 0.5, 0.5], ["Pd", "4i", 0, 0.5, 0.2496], ["As", "1b", 0, 0, 0.5]]}}, "notes_on_the_results": {"notes": ["Through its 4 As, Pd2 shares edges with 12 Pd, and corners with 20 Pd (Pd–As–Pd 120 to 180°). Through its 2 As, Pd3 shares edges with 3 Pd, and corners with 16 Pd (Pd–As–Pd 60 to 180°). That count leaves out Mn.", "The formation energy is relative to antiferromagnetic δ-Mn (lower in r²SCAN than its usual form), fcc Pd (ferromagnetic in r²SCAN, unlike the real metal; the moments lower that metal by about 10 meV per Pd atom) and black As (not its usual form)."]}, "run_times": {"relaxation_and_ground_state": ["The learned potential PET-OMat, first guess at the structure, which DFT may not use (8 atoms): 7 s on 4 vCPUs (AMD EPYC).", "r²SCAN single point, 11 runs (spin-polarised): from 7 s (8 atoms, 64 k-points) to 32 s (16 atoms, 196 k-points, light settings) on 4 vCPUs (AMD EPYC), summing to 2.5 min.", "r²SCAN single point, 4 runs (spin-polarised): from 11 s (16 atoms, 150 k-points, light settings) to 34 s (32 atoms, 108 k-points, light settings) on 16 vCPUs (AMD EPYC), summing to 77 s.", "r²SCAN relaxation (8 atoms, 294 k-points, spin-polarised, 5 steps): 10 s on 16 vCPUs (AMD EPYC).", "r²SCAN single point with band energies (8 atoms, 784 k-points, bands at 186 k-points, spin-polarised): 17 s on 16 vCPUs (AMD EPYC).", "Together these used 38 vCPU-minutes."]}}